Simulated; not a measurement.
{"formula": "Ca3Mn2N4", "space_group": "C2/m", "property": "magnetic moments under pressure", "method": {"name": "r²SCAN, from cells of slightly less and more volume with the shape and atoms relaxed, at 0 K", "program": "dft", "known_error": "In our tests of r²SCAN on three strongly magnetic metals, the net moment's fall with pressure was within 12% of the measured one in two of them, but three times too small in YFe₂, and in 29 crystals whose d ln m/d ln V was 1 or more, another meta-GGA found no magnetic order in half, and typically differed by a factor of two in the rest."}, "notes": ["The remaining notes are on the crystal's structure and ground state.", "r²SCAN can give a metal moments that are too large, or that the real one lacks, and can choose the wrong order."], "caution": "The crystal's structure or ground state is in some doubt; see the notes after the results.", "structure": {"cell": {"a": 11.192, "b": 3.403, "c": 8.884, "beta": 131.2}, "sites": [["Ca", "2a", 0, 0, 0], ["Ca", "4i", 0.3907, 0, 0.2148], ["Mn", "4i", 0.2707, 0, 0.6335], ["N", "4i", 0.12, 0, 0.3449], ["N", "4i", 0.2919, 0, 0.8627]], "relaxed_in": "r²SCAN", "starting_structure": "a calculated one from the Alexandria database"}, "values": {"log_moment_slope_with_log_volume": 0.68, "hydrostatic_bulk_modulus_GPa": 94.2}, "ground_state": {"method": "r²SCAN", "program": "dft", "energy_above_hull_meV_per_atom": 44, "magnetic_order": "antiferromagnetic"}, "notes_on_the_results": {"notes": ["With 2% less and more volume (steps of 0.02 in ln V), and the shape and atoms relaxed, in the same magnetic order, the pressure changes by +2.01 and −1.76 GPa, which is a bulk modulus of 94.2 GPa. Each 1% of volume changes a by 0.29%, b by 0.45% and c by 0.27%, and the angles too.", "The integral of the spin density's size, which is 0.82 μB per atom, changes by −1.35% when squeezed and by +1.38% when stretched, so d ln m/d ln V is 0.68.", "The remaining notes are on the crystal's structure and ground state.", "Without a U, r²SCAN may turn an insulating nitride with moments into a metal: in our tests HSE06 opened a gap of over 0.3 eV in 12 of 40 such metals."]}, "run_times": {"this_property": ["r²SCAN relaxation in a fixed cell, 9 runs (18 atoms, 400 k-points, spin-polarised): from 28 s (2 steps) to 99 s (6 steps) on 16 vCPUs, summing to 10 min."]}}